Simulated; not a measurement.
{"formula": "UO2(IO3)2", "space_group": "P2_1/c", "property": "surface energy and band edges", "of": {"face": "(0 1 0)", "termination": "O, with I at 1.06 Å beneath it as cut"}, "method": {"name": "r²SCAN on a slab, with HSE06 for the band edges that are marked so", "program": "dft", "known_error": "In our tests on ten faces, ionisation energies were on average 0.4 eV off in HSE06 and 0.8 in r²SCAN, and up to 1.1 and 1.7 too low (MgO), and seven faces' affinities 0.3 and 0.4 eV off on average, and up to 0.9 and 1.2; the surface energy is untested."}, "notes": ["The cut breaks 9.3 I–O (2.48 Å) bonds per nm², for the two new faces together.", "The slab is bare and stoichiometric. A learned potential (PET-OMat) chose its cut and starting positions, from which r²SCAN relaxed it, with its middle held. A reconstruction may have been missed.", "The remaining notes are on the crystal's structure and ground state.", "Where empty 5f levels set the gap, that in r²SCAN can be far narrower than a hybrid functional's, and we haven't tested it against measurement.", "With spin–orbit coupling a gap in r²SCAN is usually too narrow, so it needn't be nearer the real one than the gap without."], "structure": {"cell": {"a": 4.247, "b": 16.581, "c": 5.731, "beta": 117.58}, "sites": [["U", "2a", 0, 0, 0], ["I", "4e", 0.4011, 0.162, 0.7202], ["O", "4e", 0.1635, 0.6306, 0.7439], ["O", "4e", 0.1816, 0.0554, 0.3013], ["O", "4e", 0.4214, 0.0642, 0.8883], ["O", "4e", 0.4443, 0.7261, 0.4964]], "relaxed_in": "r²SCAN", "starting_structure": "a measured one from the Crystallography Open Database", "slab": {"atoms": 44, "thickness_A": 33.2, "surface_cell": {"a": 4.25, "b": 5.32, "gamma": 72.6}}}, "values": {"surface_energy_J_per_m2": 0.33, "ionisation_energy_eV": 8.04, "electron_affinity_eV": 5.44, "ionisation_energy_hse06_eV": 8.8, "electron_affinity_hse06_eV": 4.58, "gap_at_face_eV": 2.61, "tensile_surface_stress_averaged_over_directions_N_per_m": 0.0, "outer_atoms_move_out_from_slab_middle_A": {"O": 0.08}}, "ground_state": {"method": "r²SCAN", "program": "dft", "energy_above_hull_meV_per_atom": 0, "magnetic_order": "none"}, "notes_on_the_results": {"notes": ["The band edges in HSE06 rest on its gap for the crystal, of 4.21 eV. Spin–orbit coupling, which is left out, may narrow this gap, as it does those of UO₃'s forms by 0.4 to 1.0 eV (Wei et al., 2025). Without it, HSE06's gaps for four of those are 0.3 to 1.3 eV wider than the measured ones. A uranyl group also absorbs light from about 2.5 eV (Skrodzki et al., 2018, Sci. Rep. 8, 11629), by an excitation within the group, which a band gap leaves out.", "The values leave out spin–orbit coupling, which takes the crystal's gap from 2.61 to 2.28 eV, and can move both band edges."]}, "run_times": {"this_property": ["The learned potential PET-OMat, first guess at the structure, which DFT may not use (22 atoms): 9 s on 4 vCPUs (Intel Xeon).", "The learned potential PET-OMat, screening and relaxations of candidate slabs, 4 runs: from 2.4 min (at most 128 atoms, 1 face) to 7.2 min (at most 128 atoms, 13 faces) on 16 vCPUs, summing to 19 min.", "r²SCAN relaxation in a fixed cell, 6 runs (cell with vacuum): from 22 s (22 atoms, 16 k-points, 7 steps) to 1.8 min (88 atoms, 4 k-points, 8 steps) on 16 vCPUs, summing to 5.7 min.", "r²SCAN single point, 5 runs (22 atoms): from 30 s (40 k-points) to 43 s (20 k-points, cell with vacuum) on 4 vCPUs (Intel Xeon), summing to 3.1 min.", "r²SCAN single point, 7 runs (cell with vacuum): from 11 s (66 atoms, 3 k-points) to 98 s (88 atoms, 10 k-points) on 16 vCPUs, summing to 5.3 min.", "r²SCAN single point with band energies, 3 runs (cell with vacuum): from 90 s (110 atoms, 10 k-points, bands at 26 k-points) to 4.2 min (88 atoms, 10 k-points, bands at 21 k-points) on 16 vCPUs, summing to 7.8 min.", "r²SCAN single point with band energies, 2 runs (22 atoms, bands at 1 k-point): 19 s (24 k-points) and 24 s (20 k-points) on 4 vCPUs (Intel Xeon).", "HSE06 single point with band energies (22 atoms, 24 k-points, bands at 4 k-points): 3.0 min on 16 vCPUs (Intel Xeon).", "HSE06 single point, 3 runs (cell with vacuum): from 80 s (22 atoms, 9 k-points) to 2.4 h (66 atoms, 3 k-points) on 16 vCPUs, summing to 3.4 h.", "Together these used 66 vCPU-hours.", "These runs were for 3 cuts of its faces together."]}}